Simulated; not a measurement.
{"formula": "ScTaO4", "space_group": "Pnc2", "property": "point defect", "of": {"defect": "Sc on Ta's site"}, "method": {"name": "HSE06 supercell at one k-point, with the atoms held where r²SCAN left them after a search in PBEsol, and corrected for its size", "program": "VASP 6.6.1, with our DFT code for the band gap and the permittivities, and pydefect 0.10.1 for the correction"}, "notes": ["Charges from +2 to −2 were calculated, in a supercell of 96 atoms whose images lie 11.1 Å apart. There, at one mean-value k-point, away from Γ, VASP relaxed 17 defect structures with PBEsol, and then, with r²SCAN, the best at each charge that the defect held. A relaxation stops, often at its first step in the second functional, once it is predicted to gain under 4 meV more in the first or 8 meV in the second, and that gain is counted. One that runs out of steps may have up to 50 meV left. The size correction (after Kumagai and Oba) uses a static permittivity of 21 to 27 by axis.", "Where Sc has a partly filled d or f shell, its levels are less sure, since its structures and spins come from semilocal functionals, and a hybrid too can misplace such a shell.", "Each charge's spin was chosen at a k-point that splits degenerate levels, and in PBEsol unless another came close there, so a higher one may be the true one. This Sc has no valence electron left to give once the defect's charge is −2, so at 0 the further holes are on the host's atoms. Only the nearest neighbours are listed, so longer bonds may be left out.", "The remaining notes are on the crystal's structure and ground state.", "In a wide-gap oxide of Ti, V, Nb, Ta, Mo or W, the gap in r²SCAN is typically 0 to 15% below the measured edge of absorption, by our tests."], "caution": "Some of these results are doubtful; see the notes after them.", "values": {"host_band_gap_eV": 5.24, "stable_charges": null, "transition_levels": [{"charges": "+2/+1", "above_valence_band_eV": 0.65, "below_conduction_band_eV": 4.59}, {"charges": "+1/0", "above_valence_band_eV": null, "below_conduction_band_eV": null}, {"charges": "0/-1", "above_valence_band_eV": null, "below_conduction_band_eV": null}, {"charges": "-1/-2", "above_valence_band_eV": 1.36, "below_conduction_band_eV": 3.88}]}, "structure": {"cell": {"a": 5.141, "b": 4.781, "c": 5.686}, "sites": [["Sc", "2a", 0, 0, 0], ["Ta", "2b", 0.5, 0, 0.354], ["O", "4c", 0.1862, 0.212, 0.2857], ["O", "4c", 0.342, 0.738, 0.5638]], "relaxed_in": "r²SCAN", "starting_structure": "a calculated one from the Alexandria database"}, "ground_state": {"method": "r²SCAN", "program": "our DFT code", "energy_above_hull_meV_per_atom": 17, "magnetic_order": "none"}, "notes_on_the_results": {"notes": ["VASP then ran HSE06 on five of the defect's structures and on the perfect cell, with the atoms held. Those are the states that were stable in r²SCAN or might become so, with any other spin that lay lowest in PBEsol but that neither of the two could hold, and the hybrid hasn't tested any other charge. The valence-band top is the perfect cell's highest level, moved by r²SCAN's step from its k-point to the true top, and the gap of 5.2 eV is HSE06's by our DFT code. These values leave out spin–orbit coupling, which narrows the ground state's gap by 0.02 eV.", "The study in r²SCAN has these doubts. The closed shell at a charge of 0 came out unstable beside a stable open one, from whose structure it wasn't started. So a lower form or spin of it may have been missed, and its energy and levels aren't settled. The hybrid ran only on its structures, so a level beside a charge of 0 isn't settled here either.", "As the Fermi level rises through the gap, the defect's charge seems to go from +2 to +1, then 0, then −1, then −2. (+2/+1) lies 0.65 eV above the valence-band top and 4.59 eV below the conduction-band bottom. (+1/0) isn't settled, and came out 0.80 eV above the valence-band top and 4.44 eV below the conduction-band bottom. (0/−1) isn't settled, and came out 0.93 eV above the valence-band top and 4.31 eV below the conduction-band bottom. (−1/−2) lies 1.36 eV above the valence-band top and 3.88 eV below the conduction-band bottom.", "Counting from the valence-band top, the study from r²SCAN's energies, in the same gap, has (+2/+1) at 0.77 eV; (+1/−1) at 0.85 eV; (−1/−2) at 1.36 eV. Not all of that study's levels are settled.", "At a charge of −2, it has 6 O at 2.03 to 2.22 Å, where Ta had 6 O at 1.91 to 2.16 Å. At a charge of −1, with one unpaired electron and 76% of the atoms' spin on one O, it has 6 O at 1.99 to 2.22 Å, where Ta had 6 O at 1.91 to 2.16 Å. At a charge of 0, it has 6 O at 1.95 to 2.28 Å, where Ta had 6 O at 1.91 to 2.16 Å, and lies 0.3 Å off the site, and one O atom has moved 1.0 Å off its site, and two O have formed a bond of 1.49 Å. At a charge of +1, with one unpaired electron and 85% of the atoms' spin on two O, it has 6 O at 1.94 to 2.25 Å, where Ta had 6 O at 1.91 to 2.16 Å, and lies 0.3 Å off the site, and one O atom has moved 1.3 Å off its site, and two O have formed a bond of 1.45 Å. At a charge of +2, with two unpaired electrons and 86% of the atoms' spin on four O, it has 6 O at 1.99 to 2.24 Å, where Ta had 6 O at 1.91 to 2.16 Å, and lies 0.3 Å off the site, and one O atom has moved 1.3 Å off its site, and two O have formed a bond of 1.45 Å.", "At a charge of +2, HSE06 leaves a force of 0.8 eV/Å, net of any in the perfect cell, on an atom, so that state might gain up to some tenths of an eV by relaxing.", "In the study in r²SCAN, the last hole at a charge of +2 is bound hardly more deeply, if at all, than one that traps itself in the perfect crystal, which gains 0.71 eV with its self-interaction avoided. So it may belong or pass to the host, and that charge may not be stable. In such a compound of Ta, HSE06's gap may be too wide as well as too narrow, and the levels' depths err with it.", "The remaining notes are on the crystal's structure and ground state.", "The crystal lies 17 meV per atom above another structure of this formula, one from the Materials Project in space group P2/c."], "on_the_method": {"known_error": "This sort of defect wasn't checked systematically, but donors' levels deeper than 0.1 eV were 0.3 eV from measured ones on average, and anion vacancies' 0.5 eV."}}, "run_times": {"this_property": ["Our DFT code, r²SCAN single point (12 atoms, 72 k-points): 10 s on 4 vCPUs (AMD EPYC).", "Our DFT code, HSE06 single point with band energies (12 atoms, 36 k-points, bands at 1 k-point): 24 s on 16 vCPUs (AMD EPYC).", "Our DFT code, r²SCAN single point with band energies (12 atoms, 128 k-points, bands at 4 k-points): 13 s on 4 vCPUs (AMD EPYC).", "Our DFT code, r²SCAN DFPT Γ-point phonons, permittivity and Born charges with their ground state (12 atoms, 72 k-points, further k-points of its own for the field's response): 25 s on 16 vCPUs (AMD EPYC).", "pydefect, finite-size charge corrections, 22 runs: 2 to 4 s each on 4 vCPUs, summing to 59 s.", "Its runs, timed or not, include those on the perfect crystal, and the semilocal search for the defect's structures."]}}